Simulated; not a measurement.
{"formula": "Ti2RhPt9", "space_group": "P4/mmm", "property": "Bader charges", "method": {"name": "r²SCAN, with Bader's analysis of the density", "program": "our DFT code", "known_error": "In our tests on over 100 crystals, our DFT code's and VASP's mean charges of an element differed by 0.01 e in the median, and by about 0.3 e at most, in perchlorates, where our DFT code's match a calculation with all the electrons."}, "notes": ["Sites are numbered by element in the order of the structure's list, and are given only where an element's atoms differ by 0.05 e or more.", "A Bader charge is not an oxidation state: in a salt it's usually smaller, and in an alloy it also counts how the atoms share the space.", "Our own script averages the atoms' charges, and gives any maximum of the density on a bond between two like atoms of a non-metal or metalloid to those atoms.", "Electrons between the atoms, as in an electride, count as an atom's unless the density has a maximum there.", "The values leave out spin–orbit coupling.", "The remaining notes are on the crystal's structure and ground state.", "The magnetic orders were compared without spin–orbit coupling, which is strong on Rh, and can change which is lowest."], "caution": "The crystal's structure or ground state is in some doubt; see the notes after the results.", "values": {"mean_charges_e": {"Ti": 1.69, "Rh": 0.21, "Pt": -0.4}, "charges_of_unlike_sites_e": {"Pt1": -0.17, "Pt2": -0.52, "Pt3": -0.5, "Pt4": -0.35}, "mean_basin_volumes_Å3": {"Ti": 8.7, "Rh": 13.9, "Pt": 16.6}}, "structure": {"cell": {"a": 3.916, "c": 11.755}, "sites": [["Ti", "2g", 0, 0, 0.3282], ["Rh", "1a", 0, 0, 0], ["Pt", "1c", 0.5, 0.5, 0], ["Pt", "2e", 0, 0.5, 0.5], ["Pt", "2h", 0.5, 0.5, 0.3352], ["Pt", "4i", 0, 0.5, 0.1712]], "relaxed_in": "r²SCAN", "starting_structure": "a calculated one from the Alexandria database"}, "ground_state": {"method": "r²SCAN", "program": "our DFT code", "energy_above_hull_meV_per_atom": 31, "magnetic_order": "antiferromagnetic"}, "notes_on_the_results": {"notes": ["The remaining notes are on the crystal's structure and ground state.", "Only some starts reach its moments, and DFT often gives such a metal moments that the real one lacks, so this one's may not be real.", "Spin–orbit coupling takes the ground state's largest spin moment from 0.76 to 0.49 μB."]}, "run_times": {"this_property": ["Our DFT code, r²SCAN single point with Bader charges (24 atoms, 300 k-points, spin-polarised): 89 s on 16 vCPUs (AMD EPYC)."]}}